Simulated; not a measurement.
{"series": "The residual resistivity of ScSi (CrB type) as it loses its order", "what_changes": "the long-range chemical order, and lastly the lattice", "about": "These values are gathered from the members' own records, and the series may have further members that aren't given here. A pair of members is compared in the methods that have both. The methods disagree on it if two put it in opposite orders, each by more than any stated margin, and it's otherwise too close to tell if one is within that margin. Signs are counted likewise. A percentage is null where the mean size is within the margin. Agreement between methods doesn't show that they're right.", "quantities": [{"quantity": "the residual resistivity, in µΩ·cm", "methods_and_checks": [{"for": ["an order of 0.75"], "about": "The Kubo–Greenwood formula on plane-wave DFT in VASP, with our own extrapolation from an added scattering rate η to none, in three random supercells of about 200 sites, with their atoms at rest after relaxations by a learned potential and then PBEsol. The cells' scatter leaves a value unsure by several per cent or more, in all the methods alike, so close members' order is unsure. We didn't calculate whether a crystal would hold so much disorder. We compared about 680 of our results with about 3 defects for each 100 sites, in PBEsol, with the dilute limit by another method and program, which they needn't match exactly. In hosts with ample carriers, about 530 defects with no spin gave a median of 0.99 times that limit, with four fifths between 0.78 and 1.22 times, and all between 0.3 and 2.5. Another 70 weak scatterers, whose limit is under 5 µΩ·cm, gave 0.8 to 2.3 times, and 34 that were run with spin 0.2 to 1.9. In semimetals and other hosts with few carriers, 46 gave 0.1 to 3.3 times. That leaves out the cases that we call unresolved and ten whose guests lay in another place, and no larger amount was compared. The functionals share these errors, so their spread is no bound on them. This method narrowly passed its lab check on crystals. r²SCAN (or PBEsol, for three with moments) was off by a factor of 1.32 on average, where our limit for passing is 1.35, against the measured residual resistivities of 21 crystals with 2 to 26% of vacancies or solutes. It gave 0.6 to 1.3 times the measured value, but 3.5 times for one nitride whose perfect crystal is unstable. It put in the right order all ten pairs that differ only in amount, and whose measured values differ by over 20%. None had interstitials or exchanged atoms, and none was of NiAl, TiN, Ru, Mo, Rh or Ir."}, {"for": ["amorphous"], "about": "The Kubo–Greenwood formula on plane-wave DFT in VASP, with our own extrapolation from an added scattering rate η to none, in three glasses of about 140 atoms that a learned potential quenched, with their atoms at rest after relaxations by a learned potential and then PBEsol. The cells' scatter leaves a value unsure by several per cent or more, in all the methods alike, so close members' order is unsure. We haven't tested the size of the glass's cell, or the speed of its quench. This method missed its lab check on glasses. r²SCAN (or PBEsol, for one with moments) was off by a factor of 1.5 on average, where our limit for passing is 1.35, against the measured resistivities of 14 amorphous alloys of transition metals with Si, Al or N. It was too low for 12 of them, and sevenfold too low for the richest in Si. It also put two of Ti with Si in the wrong order, among three pairs that differ only in composition. All were of two elements, only one had N, and none had Cu, Ru, Rh, Ir, B, C, O or two transition metals."}], "members": [{"member": "an order of 0.75", "note": "In the relaxation up to 19% of a cell's atoms on sites moved by over 0.6 Å, so the lattice has partly rebuilt itself, and the name says only how it began. A cell changed its shape by 5%, which a film's surroundings might not allow. A relaxation stopped early, with forces of up to 0.20 eV/Å and pressures of up to 0.1 GPa.", "r²SCAN": 202.0, "PBEsol": 193.0, "LDA": 194.0}, {"member": "amorphous", "r²SCAN": 239.0, "PBEsol": 224.0, "LDA": 226.0}], "agreement": {"margin": 2.0, "all methods": {"on_each_member's_sign": {"agree": 2, "disagree": 0}, "on_each_pair's_order": {"agree": 1, "disagree": 0}}, "PBEsol against r²SCAN": {"on_each_member's_sign": {"agree": 2, "disagree": 0}, "on_each_pair's_order": {"agree": 1, "disagree": 0}, "mean_difference": -12.0, "mean_absolute_difference_as_percent_of_the_mean_size": 5.4, "mean_absolute_difference_in_changes_between_members_as_percent_of_their_mean_size": 16.2}, "LDA against r²SCAN": {"on_each_member's_sign": {"agree": 2, "disagree": 0}, "on_each_pair's_order": {"agree": 1, "disagree": 0}, "mean_difference": -10.5, "mean_absolute_difference_as_percent_of_the_mean_size": 4.8, "mean_absolute_difference_in_changes_between_members_as_percent_of_their_mean_size": 13.5}}}]}